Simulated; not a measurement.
{"step": "Rh(EtCp)(cod)* + H* → Rh(cod)* + EtCpH*", "abbreviations": {"EtCpH": "1-ethylcyclopentadiene, C7H10", "EtCp": "ethylcyclopentadienyl, C7H9", "cod": "1,5-cyclooctadiene, C8H12"}, "face": "Rh(211)", "about": "Part of a network of reactions for the thermal atomic layer deposition of Rh on itself. The slab was cut from the crystal at rev-vdW-DF2's lattice (a = 3.811 Å), and is 8.4 Å thick, with its lowest 50% of atoms held. It has (111) terraces three atoms wide, between (100) steps. In rev-vdW-DF2's tests of this slab with Cl, CO and an adatom, a finer k-mesh than the energies' moved an energy of adsorption by up to 0.02 eV (1.3%), a wider cell (where the site was the same) by 0.006 eV (0.4%), and more held layers by 0.03 eV (1.7%), where the percentages are of those energies' mean size. The clean slab has no moment in rev-vdW-DF2, but r²SCAN+rVV10 has a magnetic state that is 2 meV an atom lower, which isn't used.", "method": "Plane-wave PAW DFT in our DFT code. rev-vdW-DF2 made the structures and vibrations, from starts that learned potentials proposed, and r²SCAN+rVV10, optB88-vdW and RPBE are single points on those structures. optB88-vdW is close kin to rev-vdW-DF2, so their agreement shows little, and RPBE has no dispersion, so it binds large fragments too weakly. A star marks what is adsorbed. Each fragment is alone in its cell on a clean face, where a film that grows is crowded and rough. Energies are electronic, with no zero-point energy unless they say so. The slab is Rh120, with its lowest 60 atoms held, in a cell of 1.78 nm² by 27.5 Å, with a dipole correction. Its k-mesh is 2×2 shifted for structures and 2×2 shifted for energies, which are extrapolated from a Gaussian smearing of 0.2 eV. Each energy had a search for lower electronic states. rev-vdW-DF2's also tested for a magnet, and the other methods have spin only where it found one. Wavenumbers are with the slab held still, so by the reduced mass the stretch of a bond to one of its atoms is too low, by up to about half where that atom is much the lighter. Reactants and products are each at their lowest found, and apart, from runs that aren't among those timed here. For a metal complex that any cycle doses, a whole silane, H2, O2, O3 and N2O, that is only among the forms in which it lands from the gas. Atoms count as bonded within 1.22 times the sum of their covalent radii plus 0.1 Å, and hollows of different stacking aren't told apart.", "search": "The learned potential PET-MAD began 64 scans, and refined the lowest. Another learned potential climbed from 32 copies of the lowest tops. A second search began from a low pose of Rh(EtCp)(cod)* that DFT had relaxed. DFT tried 5 of the lowest paths, and a lower one may exist. Moves between sites and conformers are taken to be faster than the step. One calculator jumped between all these structures, which is the likely cause of any warning on its trajectory's energy.", "known_errors": ["Against 15 barriers of small molecules on Ru, Rh, Ir and NiAl, derived from measurements (three are those of functionals that match molecular beams, one of them RPBE), the mean absolute error was 0.41 eV (46% of the mean size) in rev-vdW-DF2, 0.50 (55%) in r²SCAN+rVV10, 0.35 (39%) in optB88-vdW and 0.16 (18%) in RPBE. On average rev-vdW-DF2 put the 7 from the gas 0.56 eV (77%) too low, the 5 splittings on the surface 0.29 eV (31%) too low and the 3 recombinations 0.28 eV (22%) too high. In rev-vdW-DF2, 29 differences between them of over 0.2 eV (0.87 on average) were 58% off, and 86% had the right sign. So rev-vdW-DF2 missed our pass mark (0.2 eV and 25%, with differences under 50% off and 85% right in sign). RPBE met it. Trends between faces are barely tested. No measured case had a halogen, a precursor or a large ligand, or was on Mo or a silicide.", "In all 26 whole reactions that were checked against tabulated enthalpies (of metal halides, carbonyls and RuO₄), all four methods put the way from the gaseous precursor to the film too far uphill, by a mean 1.6 to 1.9 eV a molecule (47% to 57% of the mean size). Their spread doesn't show this error, and how it's shared among the steps is unknown.", "A random 162 steps were searched again on PET-MAD alone, about three times as hard and from another seed. In rev-vdW-DF2 its top was over 0.1 eV lower (about 14% of a typical barrier) in 24, and that much higher in 11. Only 10 of the lower ones were converged saddles that lead to the products, and those were at most 0.5 eV lower.", "As a test of the program alone, VASP made r²SCAN+rVV10 single points on the same structures for 1099 steps of smaller fragments without spin. Its barriers differed from our DFT code's by a mean 0.004 eV (0.6% of their mean size), and by at most 0.03."], "outcome": "The top is a saddle that was converged on DFT's forces, with a negative curvature along its mode. DFT relaxations from its two sides gave the structures before and after it. Those could stop at 0.05 eV/Å, so either may be a shelf and no true minimum. It's the highest point of a path of several stages, not all of which DFT followed.", "top_above_the_reactants_eV": {"rev-vdW-DF2": 1.08, "r²SCAN+rVV10": 1.16, "optB88-vdW": 1.1, "RPBE": 1.04, "range": "0.12 eV, 11% of their mean size (0.08 eV without RPBE)"}, "reaction_energy_eV": {"rev-vdW-DF2": -1.38, "r²SCAN+rVV10": -1.35, "optB88-vdW": -1.51, "RPBE": -2.17, "range": "0.82 eV, 51% of their mean size (0.16 eV without RPBE)", "signs": "agree"}, "rates": {"about": "By transition-state theory, at kT/h over the highest in free energy of the top and the two sides, with no tunnelling, diffusion or count of equivalent paths. Where two fragments meet, a constant is per site, and is to be multiplied by both coverages. The adsorbate's atoms vibrate harmonically on a rigid slab, with imaginary modes and those under 50 cm⁻¹ raised to that, which understates the entropy of what is loosely bound.", "°C": [200, 300, 400], "forward": {"rev-vdW-DF2_zero_point_change_to_the_top_eV": -0.02, "rev-vdW-DF2_prefactor_over_the_top_at_300_°C_per_s": "7.0e+12", "log10_rate_constant_per_s": {"rev-vdW-DF2": [1.5, 3.5, 4.9], "r²SCAN+rVV10": [0.7, 2.8, 4.3], "optB88-vdW": [1.3, 3.4, 4.8], "RPBE": [1.9, 3.8, 5.2], "range": [1.2, 1.0, 0.9], "range_without_RPBE": [0.8, 0.7, 0.6]}}, "backward": {"rev-vdW-DF2_zero_point_change_to_the_top_eV": -0.22, "rev-vdW-DF2_prefactor_over_the_top_at_300_°C_per_s": "8.4e+11", "log10_rate_constant_per_s": {"rev-vdW-DF2": [-12.0, -7.8, -4.8], "r²SCAN+rVV10": [-12.5, -8.2, -5.1], "optB88-vdW": [-13.6, -9.1, -5.9], "RPBE": [-20.0, -14.4, -10.4], "range": [8.0, 6.6, 5.6], "range_without_RPBE": [1.6, 1.3, 1.1]}}}, "in_rev-vdW-DF2": {"apart": {"Rh(EtCp)(cod)*": "Rh to 5 Rh; C to 1 Rh (×5)", "H*": "H to 2 Rh", "Rh(cod)*": "Rh to 5 Rh", "EtCpH*": "C to 1 Rh (×4)"}, "along_the_path": {"before": {"eV_against_the_top_on_the_structures_mesh": -0.47, "parting_Rh1–C14_Å": 2.13, "forming_C10–H38_Å": 2.15, "bonded": "Rh to 5 Rh; C to 1 Rh (×5); H to 3 Rh"}, "top": {"eV_against_the_top_on_the_structures_mesh": 0.0, "parting_Rh1–C14_Å": 2.17, "forming_C10–H38_Å": 1.45, "bonded": "Rh to 5 Rh; C to 1 Rh (×5); H to 1 Rh"}, "after": {"eV_against_the_top_on_the_structures_mesh": -0.45, "parting_Rh1–C14_Å": 2.21, "forming_C10–H38_Å": 1.13, "bonded": "Rh to 5 Rh; C to 1 Rh (×4)"}}, "at_the_top": {"bonds_to_the_slab_Å": {"Rh1–Rh(s)": [2.69, 2.7, 2.71, 2.72, 2.82], "C9–Rh(s)": [2.06], "C10–Rh(s)": [2.51], "C12–Rh(s)": [2.14], "C16–Rh(s)": [2.25], "C30–Rh(s)": [2.11], "H38–Rh(s)": [1.74]}, "own_bonds_Å": {"C2–C6": 1.54, "C6–C9": 1.52, "C9–C10": 1.5, "C10–C12": 1.5, "Rh1–C14": 2.17, "C12–C14": 1.51, "C9–C16": 1.48, "C14–C16": 1.49, "Rh1–C18": 2.23, "Rh1–C20": 2.22, "C18–C20": 1.4, "C20–C22": 1.51, "C22–C25": 1.54, "Rh1–C28": 2.23, "C25–C28": 1.53, "C28–C30": 1.47, "C30–C32": 1.51, "C18–C35": 1.5, "C32–C35": 1.54}, "bader_charge_e": -0.18, "bader_charges_e": {"Rh1": 0.26, "C2": 0.03, "C6": 0.05, "C9": -0.07, "C10": -0.09, "C12": -0.08, "C14": -0.08, "C16": -0.11, "C18": -0.09, "C20": -0.08, "C22": 0.05, "C25": 0.05, "C28": -0.09, "C30": -0.1, "C32": 0.03, "C35": 0.03}, "work_function_eV": {"clean": 5.14, "with_it": 4.15}, "d_band_centre_of_the_bonded_atoms_when_clean_eV": -1.77, "largest_move_of_a_slab_atom_Å": 0.15, "wavenumbers_cm-1": "872i 57 71 80 86 101 127 128 137 140 160 181 191 203 205 219 230 262 264 289 299 315 332 365 397 416 437 503 546 550 556 613 617 664 718 728 740 752 757 768 770 801 807 836 843 850 858 895 916 924 928 949 956 956 961 991 1004 1014 1018 1038 1047 1082 1090 1118 1143 1167 1173 1180 1188 1200 1210 1217 1234 1262 1265 1283 1288 1296 1300 1316 1324 1335 1350 1350 1387 1404 1416 1430 1442 1445 1449 1466 1494 2718 2817 2817 2828 2873 2891 2898 2901 2917 2923 2931 2937 2949 2951 2958 2978 2982 3003 3013 3020 3024", "structure_Å": "Rh1 0.00 0.00 0.98; C2 -1.78 4.61 4.04; H3 -2.33 5.22 4.77; H4 -0.77 5.03 3.94; H5 -1.70 3.59 4.43; C6 -2.51 4.61 2.68; H7 -2.63 5.66 2.32; H8 -3.53 4.21 2.81; C9 -1.77 3.81 1.62; C10 -0.43 4.30 1.20; H11 -0.10 5.23 1.69; C12 0.57 3.18 1.27; H13 1.47 3.43 1.86; C14 -0.19 1.99 1.81; H15 0.18 1.73 2.81; C16 -1.64 2.35 1.79; H17 -2.28 1.91 2.56; C18 1.27 -1.58 1.90; H19 2.16 -1.66 1.24; C20 1.29 -0.45 2.73; H21 2.14 0.24 2.61; C22 0.58 -0.44 4.07; H23 0.98 0.35 4.71; H24 0.80 -1.39 4.58; C25 -0.94 -0.26 3.90; H26 -1.49 -0.85 4.67; H27 -1.20 0.79 4.10; C28 -1.50 -0.63 2.52; H29 -2.43 -0.07 2.36; C30 -1.73 -2.04 2.17; H31 -2.78 -2.35 2.31; C32 -0.75 -3.05 2.72; H33 -1.11 -4.08 2.50; H34 -0.77 -2.98 3.83; C35 0.69 -2.93 2.21; H36 0.77 -3.52 1.27; H37 1.38 -3.43 2.92; H38 -0.53 5.16 0.03; Rh(s) -0.17 1.37 -1.36; Rh(s) 0.37 -1.26 -1.38; Rh(s) 2.23 0.52 -0.66; Rh(s) -2.34 1.03 0.11; Rh(s) -1.82 -1.76 0.08; Rh(s) -3.01 3.61 -0.01; Rh(s) -0.72 4.05 -1.29; Rh(s) 1.66 3.13 -0.58"}}, "notes": ["Whatever has over nine atoms other than H is in a wider cell than the rest. Each energy is taken against its own cell's clean slab."], "doubts": ["Some of these results are doubtful; see the notes after them."], "notes_on_the_results": {"doubts": ["Rh(EtCp)(cod)* has a ring that lies on the slab, and holds its Rh by only one carbon, so it's well on the way to splitting."]}, "run_times": ["a search for a fragment's poses with the learned potential PET-MAD (157 atoms): 3,440 s on 16 vCPUs (AMD EPYC).", "a search for a step's saddles with the learned potential PET-MAD, 2 runs (158 atoms): 5,092 to 10,628 s each on 16 vCPUs (AMD EPYC, Intel Xeon).", "rev-vdW-DF2 search for a saddle and its ends in our DFT code, with the learned potential PET-MAD choosing the steps, 2 runs (158 atoms): 1,335 to 12,434 s each on 16 vCPUs (AMD EPYC).", "rev-vdW-DF2 relaxation of a slab in our DFT code (120 atoms): 124 s on 16 vCPUs (AMD EPYC).", "rev-vdW-DF2 single point on a slab in our DFT code, with a search for lower electronic states, 3 runs (120 to 158 atoms): 92 to 717 s each on 16 vCPUs (AMD EPYC).", "r²SCAN+rVV10 single point on a slab in our DFT code, with a search for lower electronic states, 2 runs (120 to 158 atoms): 231 to 382 s each on 16 vCPUs (AMD EPYC).", "optB88-vdW single point on a slab in our DFT code, with a search for lower electronic states, 2 runs (120 to 158 atoms): 150 to 538 s each on 16 vCPUs (AMD EPYC, Intel Xeon).", "RPBE single point on a slab in our DFT code, with a search for lower electronic states, 2 runs (120 to 158 atoms): 76 to 115 s each on 16 vCPUs (AMD EPYC).", "searches for saddles and their ends with a learned potential, and not DFT (158 atoms): 28 s on one shared H100.", "rev-vdW-DF2 relaxation of a held top in our DFT code, with the learned potential PET-MAD choosing the steps (158 atoms): 268 s on 16 vCPUs (Intel Xeon).", "rev-vdW-DF2 force constants of an adsorbate by finite differences in our DFT code, 7 runs (158 atoms): 2,003 to 3,192 s each on 16 vCPUs (AMD EPYC, Intel Xeon)."]}